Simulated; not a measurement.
{"formula": "Ba2TbNbO6", "space_group": "I4/m", "property": "relaxed structure and ground state", "method": {"name": "B3LYP", "program": "our DFT code", "in_general": "The crystal is relaxed with density functional theory in our DFT code, a plane-wave PAW code, using B3LYP, a hybrid functional that was fitted to molecules, with a fifth of exact exchange, with spin. DFT starts from a learned potential's guess (PET-MAD or PET-OMat) where that lies near the starting structure, and from the starting structure too where the guess goes far. A few collinear magnetic orders are tried wherever a moment survives, and the relaxation keeps the starting symmetry unless such an order lowers it. All this is at 0 K, for perfectly ordered crystals, without zero-point energy, spin–orbit coupling, a Hubbard U or long-range dispersion forces. Here r²SCAN relaxes each crystal first and searches its magnetic orders. B3LYP then relaxes it again on a coarser k-mesh, and its energy is corrected to the usual mesh by the change that r²SCAN shows between the two. In HSE06, where we tested it, that leaves an error of about 2 meV per atom in an insulator, and up to 20 in a metal. Where both functionals give a crystal no moments and a gap of over 0.15 eV, and r²SCAN shows that the coarser mesh displaces its structure, that is corrected in the same way.", "caveats": ["Holding 4f in the core can leave false steps in formation energy against La and Lu, which keep it in the valence. We haven't measured them in B3LYP. A frozen 4f shell overstates the lanthanides' contraction. In our r²SCAN tests against measured cells, insulators' volumes were typically 2% too large with Pr or Nd and 1 to 2% too small with Dy to Tm, against 0.5% too large with Y, La or Lu.", "Tb's filled 4f level can really lie above the anions' bands, and narrow the gap greatly. Tb₂O₃'s measured optical gap is 3.8 eV (quoted by Gillen et al., arXiv:1208.0503), while in our test HSE06 gave 5.1 with that shell frozen.", "Our PAW files hold the 4f electrons of Tb in the core, as those of a trivalent ion, so its 4f moments and levels are left out unless a method treats that shell by name."]}, "notes": ["Tb is calculated as trivalent, with its 4f electrons held in the core, so their moment and levels are left out. Its PAW file is pslibrary's, regenerated by Quantum ESPRESSO 7.5's atomic code with an added f projector that was set by agreement with VASP."], "structure": {"cell": {"a": 6.023, "c": 8.577}, "sites": [["Ba", "4d", 0, 0.5, 0.25], ["Tb", "2a", 0, 0, 0], ["Nb", "2b", 0, 0, 0.5], ["O", "4e", 0, 0, 0.2658], ["O", "8h", 0.2358, 0.2968, 0]], "relaxed_in": "B3LYP", "starting_structure": "a measured one from the Crystallography Open Database", "before_relaxation": {"space_group": "I4/m", "cell": {"a": 5.984, "c": 8.482}, "sites": [["Ba", "4d", 0, 0.5, 0.25], ["Tb", "2a", 0, 0, 0], ["Nb", "2b", 0, 0, 0.5], ["O", "4e", 0, 0, 0.271], ["O", "8h", 0.242, 0.292, 0]]}}, "values": {"volume_Å3_per_atom": 15.56, "density_g_per_cm3": 6.64, "formation_energy_eV_per_atom": -3.371, "band_gap_eV": 4.91, "least_direct_gap_eV": 4.91, "magnetic_order_without_4f_moments": "none"}, "measured": ["Measured at an unlisted temperature: a = 5.984 Å and c = 8.482 Å (Fu and IJdo, Journal of Solid State Chemistry 179, 1022, 2006; COD 1528501). The relaxed volume is 2.4% larger. In the measured cell, the relaxed fractional coordinates put every atom within 0.05 Å of its measured place."], "notes_on_the_results": {"notes": ["Relaxed Ba₂TbNbO₆: space group I4/m, 10 atoms in the primitive cell, 15.56 Å³ per atom, 6.64 g/cm³", "Neighbours: Ba has 12 O (4 at 2.85, 4 at 3.01 and 4 at 3.21 Å) [BaO₁₂ cuboctahedron]. Tb has 6 O at 2.28 Å [TbO₆ octahedron]. Nb has 6 O at 2.01 Å [NbO₆ octahedron]. O1 has 1 Nb at 2.01 Å, 1 Tb at 2.28 Å and 4 Ba at 3.01 Å. O2 has 1 Nb at 2.01 Å, 1 Tb at 2.28 Å and 4 Ba (2 at 2.85 and 2 at 3.21 Å). The shortest Ba–Tb distance is 3.70 Å and Ba–Nb 3.70 Å.", "Formation energy: −3.371 eV per atom, from bcc Ba (space group Im-3m), hcp Tb (space group P6_3/mmc, with weak ferromagnetic 5d moments in B3LYP), bcc Nb (space group Im-3m) and O₂ molecules.", "Holding 4f in the core can leave false steps in formation energy against La and Lu, which keep it in the valence. We haven't measured them in B3LYP. A frozen 4f shell overstates the lanthanides' contraction. In our r²SCAN tests against measured cells, insulators' volumes were typically 2% too large with Pr or Nd and 1 to 2% too small with Dy to Tm, against 0.5% too large with Y, La or Lu. Tb's filled 4f level can really lie above the anions' bands, and narrow the gap greatly. Tb₂O₃'s measured optical gap is 3.8 eV (quoted by Gillen et al., arXiv:1208.0503), while in our test HSE06 gave 5.1 with that shell frozen.", "Magnetism: no moments. Tb's 4f moment is left out, since its 4f electrons are held in the core.", "r²SCAN had relaxed the crystal to 15.20 Å³ per atom.", "Band gap (B3LYP): 4.91 eV, direct, at the zone-boundary point k = (0.5, 0.5, 0). The valence bands are as high at the zone-boundary point k = (0, 0, 1), to within 0.01 eV. On this structure r²SCAN's gap is 3.56 eV, and direct. Here k is in the reciprocal axes of the conventional cell."]}, "run_times": {"this_calculation": ["Our DFT code, r²SCAN single point, 4 runs (10 atoms): from 4 s (3×3×3 k-mesh) to 12 s (4×4×4 k-mesh, spin-polarised) on 4 vCPUs (AMD EPYC), summing to 33 s.", "Our DFT code, r²SCAN relaxation (10 atoms, 4×4×4 k-mesh, 6 steps): 19 s on 4 vCPUs (AMD EPYC).", "Our DFT code, B3LYP relaxation (10 atoms, 3×3×3 k-mesh, 5 steps): 44 s on 16 vCPUs (Intel Xeon).", "Our DFT code, r²SCAN single point with band energies, 2 runs (10 atoms, 4×4×4 k-mesh): 6 s (bands at 35 k-points) and 9 s (bands at 75 k-points) on 4 vCPUs (AMD EPYC).", "Our DFT code, B3LYP single point with band energies (10 atoms, 3×3×3 k-mesh, bands at 4 k-points): 26 s on 16 vCPUs (AMD EPYC).", "Together these used 23 vCPU-minutes."]}}